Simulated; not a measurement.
{"formula": "Ir2Sn3", "space_group": "P6_3/mmc", "property": "relaxed structure and formation energy", "method": {"name": "r²SCAN", "program": "our DFT code", "known_error": "On alloys and other crystals with few anions or none in our tests, it missed measured formation enthalpies by 0.05 eV per atom and volumes by 1.5% on average. Its competing phases and elements may have used any of our builds. Put on one zero, their energies agreed within 0.13 meV per atom in nine of ten, but about one magnetic run in fifty ended in another state."}, "notes": ["A learned potential took the relaxation's first steps, and DFT finished it. No distortion of lower symmetry was looked for, except any that an order of spins or orbitals brings, so the crystal may be unstable against one.", "The values with spin–orbit coupling rest on a further run, with no atom moved. All the others leave it out. In our tests on six compounds, our DFT code and VASP differed by 0.01 eV per atom on average in the coupling's effect on the formation energy.", "The hull is built from a list of measured and predicted phases of these elements, in the same method. Most of those were relaxed by a learned potential and then loosely by DFT, which in a few left the potential's cell as it was.", "In our tests the cohesive energies of 22 transition metals missed by 0.4 eV per atom on average, and a compound carries its elements' errors in proportion.", "The states at the Fermi level are averaged over about 0.1 eV.", "A label such as Sn1 counts that element's sites, in the structure's order.", "The formation energy is relative to fcc Ir and grey Sn.", "Our list of phases has no other structure of this formula, so none was compared.", "r²SCAN puts grey tin, the reference for Sn, about 0.1 eV per atom too far below white tin, the metal (against the real difference in Mehl et al., arXiv:2010.07168). So a metal's formation energy can be about 0.1 eV too high for each Sn atom, as our fit to measured intermetallics also finds, with a wide scatter. That changes its energy above the hull only where elemental Sn is a competing phase."], "structure": {"cell": {"a": 4.231, "c": 13.31}, "sites": [["Ir", "4f", "1/3", "2/3", 0.1455], ["Sn", "2b", 0, 0, 0.25], ["Sn", "4f", "1/3", "2/3", 0.5672]], "relaxed_in": "r²SCAN", "before_relaxation": {"source": "a calculated one from the Alexandria database", "space_group": "P6_3/mmc", "cell": {"a": 4.272, "c": 13.392}, "sites": [["Ir", "4f", "1/3", "2/3", 0.1453], ["Sn", "2b", 0, 0, 0.25], ["Sn", "4f", "1/3", "2/3", 0.5672]]}}, "values": {"formation_energy_eV_per_atom": -0.259, "energy_above_hull_meV_per_atom": 21, "cohesive_energy_eV_per_atom": 5.07, "band_gap_eV": 0.0, "states_at_fermi_level_per_eV_per_atom": 0.32, "unenhanced_sommerfeld_coefficient_mJ_per_K2_per_mol_of_atoms": 0.75, "density_g_per_cm3": 11.92, "volume_Å3_per_atom": 20.64, "magnetic_order": "none", "formation_energy_with_spin_orbit_eV_per_atom": -0.242, "band_gap_with_spin_orbit_eV": 0.0, "states_at_fermi_level_with_spin_orbit_per_eV_per_atom": 0.35, "dimensions_of_bonding": 3, "is_polar": false, "nearest_neighbours_Å": {"Ir–Sn": 2.66}, "neighbours": {"Ir": "7 Sn (3 at 2.66, 3 at 2.81 and 1 at 2.83 Å) and 1 Ir at 2.78 Å", "Sn1": "6 Ir at 2.81 Å and 6 Sn at 3.45 Å", "Sn2": "4 Ir (3 at 2.66 and 1 at 2.83 Å) and 6 Sn (3 at 3.03 and 3 at 3.45 Å)"}, "lowest_mixture_of_other_formulas": [{"formula": "IrSn2", "space_group": "Fm-3m", "share_of_atoms": 0.6, "formation_energy_eV_per_atom": -0.298, "structure_is_from": "the Materials Project"}, {"formula": "IrSn", "space_group": "P6_3/mmc", "share_of_atoms": 0.4, "formation_energy_eV_per_atom": -0.253, "structure_is_from": "the Materials Project"}], "energy_above_that_mixture_meV_per_atom": 21}, "notes_on_the_results": {"notes": ["The relaxed crystal is itself among the listed phases, one from Alexandria.", "No lower state came from starting with parallel spins."]}, "run_times": {"relaxation_and_ground_state": ["The learned potential PET-MAD, first guess at the structure, which DFT may not use (10 atoms): 11 s on 4 vCPUs (AMD EPYC).", "Our DFT code, r²SCAN single point, 5 runs (10 atoms): from 8 s (243 k-points, light settings) to 15 s (576 k-points) on 4 vCPUs (AMD EPYC), summing to 57 s.", "Our DFT code, r²SCAN relaxation (10 atoms, 243 k-points, 5 steps): 9 s on 16 vCPUs (AMD EPYC).", "Our DFT code, r²SCAN single point with band energies (10 atoms, 243 k-points, bands at 108 k-points): 10 s on 16 vCPUs (AMD EPYC).", "Our DFT code, r²SCAN single point with density of states (10 atoms, 147 k-points, 1,176-point k-mesh for the density of states): 17 s on 4 vCPUs (AMD EPYC).", "Our DFT code, r²SCAN+SOC single point with density of states (10 atoms, 147 k-points, 1,176-point k-mesh for the density of states): 22 s on 16 vCPUs (AMD EPYC).", "Together these used 17 vCPU-minutes."]}}